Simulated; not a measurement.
{"formula": "Zr9Pd11", "space_group": "I4/m", "property": "Bader charges", "method": {"name": "r²SCAN, with Bader's analysis of the density", "program": "our DFT code", "known_error": "In our tests on over 100 crystals, our DFT code's and VASP's mean charges of an element differed by 0.01 e in the median, and by about 0.3 e at most, in perchlorates, where our DFT code's match a calculation with all the electrons."}, "notes": ["Sites are numbered by element in the order of the structure's list, and are given only where an element's atoms differ by 0.05 e or more.", "A Bader charge is not an oxidation state: in a salt it's usually smaller, and in an alloy it also counts how the atoms share the space.", "Our own script averages the atoms' charges, and gives any maximum of the density on a bond between two like atoms of a non-metal or metalloid to those atoms.", "Electrons between the atoms, as in an electride, count as an atom's unless the density has a maximum there."], "values": {"mean_charges_e": {"Zr": 1.65, "Pd": -1.35}, "charges_of_unlike_sites_e": {"Pd1": -1.01, "Pd2": -1.31, "Pd3": -1.4}, "mean_basin_volumes_Å3": {"Zr": 14.0, "Pd": 22.0}}, "structure": {"cell": {"a": 10.397, "c": 6.811}, "sites": [["Zr", "2a", 0, 0, 0], ["Zr", "8h", 0.0939, 0.3082, 0], ["Zr", "8h", 0.2452, 0.5835, 0], ["Pd", "2b", 0, 0, 0.5], ["Pd", "4d", 0, 0.5, 0.25], ["Pd", "16i", 0.1146, 0.7741, 0.2102]], "relaxed_in": "r²SCAN", "starting_structure": "a calculated one from the Materials Project"}, "ground_state": {"method": "r²SCAN", "program": "our DFT code", "energy_above_hull_meV_per_atom": 59, "magnetic_order": "none"}, "run_times": {"this_property": ["Our DFT code, r²SCAN single point with Bader charges (20 atoms, 256 k-points): 12 s on 16 vCPUs (AMD EPYC)."]}}